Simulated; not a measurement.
{"formula": "Cs3RbRh2O6", "space_group": "C2/m", "property": "magnetic ordering temperature, exchange couplings and magnons", "method": {"name": "r²SCAN+rVV10 fit to collinear orders' energies, with a classical Monte Carlo", "program": "The DFT code and UppASD 6.0.2", "known_error": "On insulators in our tests, it came within a quarter of the measured ordering temperature for 8 of 17, and was mostly too high."}, "notes": ["These values belong to the calculated collinear order, which may well not be the real one, and another order would have others.", "The couplings are from the energies of collinear orders, with the relaxed crystal held. 17 runs were made, in cells of up to 48 atoms. The k-meshes have 18 to 36 points.", "The magnons are from linear spin-wave theory without anisotropy.", "The Curie–Weiss temperature is much rougher than an ordering temperature, and can have the wrong sign where couplings compete.", "A coupling's neighbours are the number of such pairs that an atom of its first site has, on average.", "With the same couplings, quantum spins S would have mean-field and Curie–Weiss temperatures (S + 1)/S times as large as these classical ones.", "The remaining notes are on the crystal's structure and ground state.", "Without a U, the gap in r²SCAN+rVV10 of a compound with moments on an open d shell can be several times too narrow.", "r²SCAN+rVV10 can choose the wrong magnetic order, or give one to a crystal that really has none."], "caution": "The crystal's structure or ground state is in some doubt; see the notes after the results.", "structure": {"cell": {"a": 11.355, "b": 6.737, "c": 7.666, "beta": 102.69}, "sites": [["Cs", "2a", 0, 0, 0], ["Cs", "4i", 0.3322, 0, 0.7439], ["Rb", "2c", 0, 0, 0.5], ["Rh", "4i", 0.3326, 0, 0.2593], ["O", "4i", 0.1986, 0, 0.3524], ["O", "8j", 0.1111, 0.2652, 0.7809]], "relaxed_in": "r²SCAN+rVV10", "starting_structure": "a calculated one from the Alexandria database"}, "values": {"neel_temperature_K": 2.9, "mean_field_temperature_K": 3.9, "curie_weiss_temperature_K": 1.1, "model_keeps_the_order": true, "magnon_bandwidth_meV": 3.6, "fastest_magnon_speed_km_per_s": 0.7, "slowest_magnon_speed_km_per_s": 0.44, "mean_spins_with_what_they_induce_μB": {"Rh": 1.0}, "chief_couplings": [{"pair": "Rh–Rh", "distance_Å": 4.68, "neighbours": 1, "spins": "opposed", "J_meV": -0.19}, {"pair": "Rh–Rh", "distance_Å": 5.23, "neighbours": 2, "spins": "parallel", "J_meV": 0.23}, {"pair": "Rh–Rh", "distance_Å": 5.61, "neighbours": 2, "spins": "opposed", "J_meV": -0.01}, {"pair": "Rh–Rh", "distance_Å": 6.08, "neighbours": 1, "spins": "parallel", "J_meV": -0.02}, {"pair": "Rh–Rh", "distance_Å": 6.6, "neighbours": 4, "spins": "parallel", "J_meV": 0.07}, {"pair": "Rh–Rh", "distance_Å": 7.67, "neighbours": 2, "spins": "opposed", "J_meV": -0.01}, {"pair": "Rh–Rh", "distance_Å": 7.72, "neighbours": 1, "spins": "parallel", "J_meV": -0.06}, {"pair": "Rh–Rh", "distance_Å": 8.2, "neighbours": 2, "spins": "opposed", "J_meV": -0.07}, {"pair": "Rh–Rh", "distance_Å": 9.12, "neighbours": 4, "spins": "opposed", "J_meV": 0.0}]}, "ground_state": {"method": "r²SCAN+rVV10", "program": "dft", "energy_above_hull_meV_per_atom": 88, "magnetic_order": "antiferromagnetic", "kind_of_order_is_decided_in_this_method": false}, "notes_on_the_results": {"notes": ["They are fitted to E = −Σ J e·e over pairs of unit vectors, so a positive J favours parallel spins. There are 10 couplings, out to 9.1 Å, which take in those of longer bonds. Of the couplings, 1 is too small to tell from none, and taken as none. The fit has no separate term for 2 bonds within that reach, the shortest at 9.07 Å, so their couplings are either missing or taken in by others. The fit misses the energies by 0.00 meV per spin, where those energies span 1.1 meV per spin.", "All of one atom's couplings add up to: Rh +1.01 meV. In such a sum each counts as positive where it favours this order. In the model, parallel spins lie 0.36 meV per spin above this order, with the structure held.", "In the model this order is stable against every small turn, so no spiral, canting or other order lies lower.", "The remaining notes are on the crystal's structure and ground state.", "The crystal's relaxation began in space group P-3m1 with 12 atoms in the primitive cell, and didn't keep that symmetry.", "The magnetic order is undecided, since the lowest states are too close to rank with confidence.", "The ground state leaves out spin–orbit coupling, which is strong on Rh, and can change or remove the moments, and with them the order and any gap."]}, "run_times": {"this_property": ["r²SCAN+rVV10 single point, 17 runs (spin-polarised): from 6 s (24 atoms, 36 k-points) to 84 s (48 atoms, 25 k-points) on 16 vCPUs, summing to 6.1 min.", "UppASD, classical Heisenberg Monte Carlo temperature scan with the model's ground state and spin waves (4 spins and 38 couplings per cell, supercells of some thousands of spins): 22 s on 16 vCPUs (AMD EPYC).", "Together these used 1.7 vCPU-hours."]}}